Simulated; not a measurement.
{"formula": "Li6Zr6HCl18", "space_group": "P1", "property": "relaxed structure and formation energy", "method": {"name": "r²SCAN", "program": "dft", "known_error": "On oxides and halides in our tests, it missed measured formation enthalpies by 0.07 eV per atom and volumes by 1% on average. Its competing phases and elements may have used any of our builds. Put on one zero, their energies agreed within 0.13 meV per atom in nine of ten, but about one magnetic run in fifty ended in another state."}, "notes": ["A learned potential took the relaxation's first steps, and DFT finished it. No distortion of lower symmetry was looked for, except any that an order of spins or orbitals brings, so the crystal may be unstable against one.", "The hull is built from a list of measured and predicted phases of these elements, in the same method. Most of those were relaxed by a learned potential and then loosely by DFT, which in a few left the potential's cell as it was.", "In our tests the cohesive energies of 22 transition metals missed by 0.4 eV per atom on average, and a compound carries its elements' errors in proportion.", "A label such as Li1 counts that element's sites, in the structure's order.", "The formation energy is relative to bcc Li, ω-Zr (lower in r²SCAN than its usual form), H₂ molecules and Cl₂ molecules.", "r²SCAN can choose the wrong magnetic order, or give one to a crystal that really has none."], "caution": "Some of these results are doubtful; see the notes after them.", "values": {"formation_energy_eV_per_atom": -1.946, "energy_above_hull_meV_per_atom": 8, "cohesive_energy_eV_per_atom": 4.18, "band_gap_eV": 0.46, "gap_is_direct": false, "least_direct_gap_eV": 0.49, "density_g_per_cm3": 3.1, "volume_Å3_per_atom": 21.23, "magnetic_order": "ferromagnetic", "kind_of_order_is_decided_in_this_method": false, "net_moment_μB_per_formula_unit": 1.0, "dimensions_of_bonding": 3, "is_polar": true, "nearest_neighbours_Å": {"Zr–H": 2.15, "Li–Cl": 2.42, "Zr–Cl": 2.55}, "neighbours": {"Li1, Li2, Li3, Li4, Li5 and Li6": "6 Cl at 2.42 to 2.85 Å [LiCl₆ octahedron, uneven bonds, angles 81 to 107°]", "Zr1, Zr2, Zr3, Zr4, Zr5 and Zr6": "1 H at 2.15 to 2.36 Å, 5 Cl at 2.55 to 2.73 Å and 4 Zr at 3.15 to 3.25 Å [ZrHCl₅ octahedron, uneven bonds, angles 80 to 100°]", "H": "6 Zr at 2.15 to 2.36 Å", "Cl1, Cl2, Cl5, Cl6, Cl12 and Cl13": "3 Li at 2.42 to 2.56 Å and 1 Zr at 2.69 to 2.73 Å", "Cl3, Cl4, Cl7, Cl9, Cl16 and Cl18": "2 Zr at 2.56 to 2.59 Å and 2 Li at 2.63 to 2.85 Å", "Cl8, Cl10, Cl11, Cl14, Cl15 and Cl17": "2 Zr at 2.55 to 2.58 Å and 1 Li at 2.59 to 2.67 Å"}, "shortest_distances_of_other_pairs_Å": {"Li–Li": 3.45, "Li–Zr": 3.74}, "lowest_mixture_of_other_formulas": [{"formula": "ZrCl2", "space_group": "R3m", "share_of_atoms": 0.484, "formation_energy_eV_per_atom": -1.962, "structure_is_from": "the Materials Project"}, {"formula": "LiCl", "space_group": "Fm-3m", "share_of_atoms": 0.323, "formation_energy_eV_per_atom": -2.071, "structure_is_from": "the Materials Project"}, {"formula": "Li2ZrCl6", "space_group": "P-31c", "share_of_atoms": 0.145, "formation_energy_eV_per_atom": -2.112, "structure_is_by_analogy": true}, {"formula": "ZrH2", "space_group": "I4/mmm", "share_of_atoms": 0.048, "formation_energy_eV_per_atom": -0.633, "structure_is_from": "the Materials Project"}], "energy_above_that_mixture_meV_per_atom": 8}, "structure": {"cell": {"a": 8.899, "b": 9.686, "c": 9.702, "alpha": 110.86, "beta": 107.85, "gamma": 107.77}, "sites": [["Li", "1a", 0, 0, 0], ["Li", "1a", 0.0671, 0.5179, 0.693], ["Li", "1a", 0.2531, 0.372, 0.4439], ["Li", "1a", 0.3321, 0.8987, 0.1466], ["Li", "1a", 0.4472, 0.822, 0.5247], ["Li", "1a", 0.8816, 0.0698, 0.626], ["Zr", "1a", 0.4097, 0.3533, 0.8415], ["Zr", "1a", 0.504, 0.3111, 0.1606], ["Zr", "1a", 0.641, 0.6765, 0.2137], ["Zr", "1a", 0.688, 0.2208, 0.9347], ["Zr", "1a", 0.8284, 0.5843, 0.9829], ["Zr", "1a", 0.9142, 0.5366, 0.2982], ["H", "1a", 0.6702, 0.4378, 0.0778], ["Cl", "1a", 0.0349, 0.7494, 0.8838], ["Cl", "1a", 0.1045, 0.2546, 0.5785], ["Cl", "1a", 0.136, 0.7068, 0.2302], ["Cl", "1a", 0.1928, 0.1841, 0.9122], ["Cl", "1a", 0.2226, 0.635, 0.5644], ["Cl", "1a", 0.2945, 0.1443, 0.2615], ["Cl", "1a", 0.3541, 0.6056, 0.9695], ["Cl", "1a", 0.4063, 0.0852, 0.6575], ["Cl", "1a", 0.4552, 0.5494, 0.3347], ["Cl", "1a", 0.5064, 0.0332, 0.0178], ["Cl", "1a", 0.5617, 0.5028, 0.7143], ["Cl", "1a", 0.5986, 0.9395, 0.3773], ["Cl", "1a", 0.7314, 0.9541, 0.7703], ["Cl", "1a", 0.7666, 0.3929, 0.4319], ["Cl", "1a", 0.8192, 0.8592, 0.1245], ["Cl", "1a", 0.8765, 0.3454, 0.8122], ["Cl", "1a", 0.9206, 0.8065, 0.4879], ["Cl", "1a", 0.9765, 0.2883, 0.1739]], "relaxed_in": "r²SCAN", "before_relaxation": {"source": "a calculated one from the Materials Project", "space_group": "R-3", "cell": {"a": 16.245, "c": 8.943}, "sites": [["Li", "18f", 0.0583, 0.4931, 0.1591], ["Zr", "18f", 0.016, 0.8947, 0.1436], ["H", "3a", 0, 0, 0], ["Cl", "18f", 0.0188, 0.8802, 0.6721], ["Cl", "18f", 0.0383, 0.774, 0.3309], ["Cl", "18f", 0.0766, 0.511, 0.6682]]}}, "notes_on_the_results": {"notes": ["No state with opposed spins was obtained to compare with parallel ones, so the kind of order isn't decided.", "The crystal's relaxation began in space group R-3 with 31 atoms in the primitive cell, and didn't keep that symmetry.", "Through its 6 Cl, each Li shares edges with 3 Li and 3 Zr, and corners with 2 Li (Li–Cl–Li 161 to 163°) and 3 Zr. Through its 1 H and 5 Cl, each Zr shares edges with 3 Li and 4 Zr, and corners with 3 Li and 1 Zr (Zr–H–Zr 174 to 175°).", "Another structure of this formula, one from the Materials Project in space group R-3, lies 4 meV per atom above the crystal, which counts as a tie, and has nearly the same volume.", "The band gap is indirect, from the zone-boundary point k = (0, 0.5, 0) to the zone-boundary point k = (0.5, −0.5, 0). Both edges of the gap belong to the minority spin. The least direct gap within one spin lies at a point near k = (0.33, −0.5, 0.1). Here k is in the reciprocal axes of the conventional cell.", "In r²SCAN, a gap as narrow as this crystal's is often half the real one, or less."]}, "run_times": {"relaxation_and_ground_state": ["The learned potential PET-MAD, first guess at the structure, which DFT may not use (31 atoms): 12 s on 4 vCPUs (AMD EPYC).", "r²SCAN single point, 11 runs: from 10 s (31 atoms, 54 k-points, light settings) to 1.8 min (31 atoms, 80 k-points, spin-polarised) on 16 vCPUs (AMD EPYC), summing to 6.4 min.", "r²SCAN relaxation, 5 runs (31 atoms, spin-polarised): from 34 s (80 k-points, 4 steps) to 99 s (175 k-points, 2 steps) on 16 vCPUs (AMD EPYC), summing to 6.2 min.", "r²SCAN single point with band energies, 2 runs (31 atoms, 80 k-points, spin-polarised): 3.1 min (bands at 67 k-points) and 3.6 min (bands at 130 k-points) on 16 vCPUs (AMD EPYC).", "Together these used 5.1 vCPU-hours."]}}